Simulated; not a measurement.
{"formula": "TiSnGeO6", "space_group": "P-31c", "property": "electric field gradients and quadrupole couplings", "method": {"name": "r²SCAN", "program": "dft", "known_error": "In our tests on 74 crystals, 83 quadrupole couplings of various elements lay typically 10% from the measured ones, and within 25% four times in five, though small ones can be far off."}, "notes": ["The gradients are for atoms at rest. Vzz is the tensor's principal value of largest size. A coupling is the size of eQVzz/h, for the isotope's tabulated quadrupole moment Q (Stone, IAEA, INDC(NDS)-0833, 2021).", "Spin–orbit coupling is left out, which can move the gradients at and beside Sn. In our tests it moved some heavy elements' by next to nothing, and Bi's in Bi₂Se₃ by over half.", "The remaining notes are on the crystal's structure and ground state.", "The gap in r²SCAN is typically 20 to 30% too narrow, by our tests."], "caution": "Some of these results are doubtful; see the notes after them.", "values": {"sites": {"Ti": {"Vzz_1e21_V_per_m2": 2.18, "asymmetry": 0.0, "Vzz_axis": "along c", "isotope": "49Ti", "quadrupole_coupling_size_MHz": 13.0, "highest_NQR_line_MHz": 2.78}, "Sn": {"Vzz_1e21_V_per_m2": -1.15, "asymmetry": 0.0}, "Ge": {"Vzz_1e21_V_per_m2": 0.63, "asymmetry": 0.0, "isotope": "73Ge", "quadrupole_coupling_size_MHz": 2.99, "highest_NQR_line_MHz": 0.499}, "O": {"Vzz_1e21_V_per_m2": 8.56, "asymmetry": 0.89, "isotope": "17O", "quadrupole_coupling_size_MHz": 5.3, "highest_NQR_line_MHz": 1.43}}}, "structure": {"cell": {"a": 4.95, "c": 8.871}, "sites": [["Ti", "2c", "1/3", "2/3", 0.25], ["Sn", "2b", 0, 0, 0], ["Ge", "2d", "2/3", "1/3", 0.25], ["O", "12i", 0.0093, 0.3528, 0.6331]], "relaxed_in": "r²SCAN", "starting_structure": "a calculated one from the Alexandria database"}, "ground_state": {"method": "r²SCAN", "program": "dft", "energy_above_hull_meV_per_atom": 63, "magnetic_order": "none"}, "notes_on_the_results": {"notes": ["Where the asymmetry is near 1, Vzz's sign and axis say little."]}, "run_times": {"this_property": ["r²SCAN single point with electric field gradients (18 atoms, 320 k-points): 13 s on 4 vCPUs (AMD EPYC)."]}}